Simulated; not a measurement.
{"formula": "Na4InIr3S8", "space_group": "R-3m", "property": "orbital make-up of the electronic states", "method": {"name": "r²SCAN, with Löwdin's projections of the states", "program": "our DFT code", "known_error": "In our tests on 61 crystals, our DFT code and VASP agreed within 0.05 eV on a centre and 1 point on a share nine times in ten, but another choice of orbitals often changes a share by 10 to 60% of itself, and typically moves a centre by 0.1 eV, or by 0.3 for an early metal's d and 0.7 for a metal's p."}, "notes": ["Our DFT code projects the states on free atoms' orbitals, made orthogonal by Löwdin's method, and our own script averages over energy, so counts and shares are approximate.", "A shell's centre is the mean energy of the middle 80% of its filled states, over all its element's atoms, and its marks are the means around their 10% and 90% points. Its count includes its share of the bonds, so a formally empty shell has one too.", "Energies are from the valence-band top, and states are counted down to −12 eV, or −17 for In 5s, In 5p and S 3p. A shell may have gaps between its marks, so its centre is a mean and needn't be a level. Weight in a distant band can pull a mark far out, and the centre too.", "The shares of the highest filled and the lowest empty state are means over any states that are degenerate with them. Those within 0.3 eV can differ, since a flatter band nearby can outweigh that state.", "The rest of the states lies in shells that aren't named, such as most elements' outer s, or in no orbital, as between the atoms. Most metals' empty p shells aren't projected on, so their neighbours' counts and shares take in part of that weight.", "These states are calculated without spin–orbit coupling, which would split In 5p and Ir 5d.", "The remaining notes are on the crystal's structure and ground state.", "The gap in r²SCAN is typically 20 to 30% too narrow, by our tests."], "structure": {"cell": {"a": 7.369, "c": 18.944}, "sites": [["Na", "3a", 0, 0, 0], ["Na", "9e", 0.5, 0, 0], ["In", "3b", 0, 0, 0.5], ["Ir", "9d", 0.5, 0, 0.5], ["S", "6c", 0, 0, 0.2278], ["S", "18h", 0.1556, 0.8444, 0.1002]], "relaxed_in": "r²SCAN", "starting_structure": "a calculated one from the Alexandria database"}, "values": {"filled_shells": {"In 5s": {"electrons_per_atom": 1.0, "centre_eV": -6.14, "lower_mark_eV": -13.7, "upper_mark_eV": -1.5}, "In 5p": {"electrons_per_atom": 1.6, "centre_eV": null, "lower_mark_eV": null, "upper_mark_eV": -1.5}, "Ir 5d": {"electrons_per_atom": 7.6, "centre_eV": -2.43, "lower_mark_eV": -5.3, "upper_mark_eV": -0.4}, "S 3p": {"electrons_per_atom": 4.7, "centre_eV": -3.42, "lower_mark_eV": -5.7, "upper_mark_eV": -0.8}}, "shares_within_0.3_eV_of_the_valence_band_top_percent": {"Ir 5d": 52, "S 3p": 43, "In 5p": 2, "the rest": 3}, "shares_within_0.3_eV_of_the_conduction_band_bottom_percent": {"Ir 5d": 44, "S 3p": 25, "In 5s": 1, "In 5p": 1, "the rest": 30}, "shares_of_the_highest_filled_state_percent": {"Ir 5d": 62, "S 3p": 34, "In 5p": 2, "the rest": 2}, "shares_of_the_lowest_empty_state_percent": {"Ir 5d": 45, "S 3p": 22, "In 5s": 1, "the rest": 31}}, "ground_state": {"method": "r²SCAN", "program": "our DFT code", "energy_above_hull_meV_per_atom": 28, "magnetic_order": "none"}, "notes_on_the_results": {"notes": ["Part of In 5p lies far down, among the s bands, which pull its lower mark down to −13.6 eV, and can pull its centre too, which comes out at −7.40 eV, so neither is given as a value."]}, "run_times": {"this_property": ["Our DFT code, r²SCAN single point with density of states (16 atoms, 4×4×4 k-mesh, 9×9×9 k-mesh for the density of states): 23 s on 16 vCPUs (Intel Xeon)."]}}